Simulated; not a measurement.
{"fragment": "CNH", "formula": "CHN", "face": "CoSi₂(110)", "about": "Part of a network of reactions for the thermal atomic layer deposition of CoSi2 on itself. The slab was cut from the crystal at rev-vdW-DF2's lattice (a = 5.349 Å), and is 7.6 Å thick, with its lowest 60% of atoms held and Co and Si outermost. In rev-vdW-DF2 its surface energy is 16% above that of the lowest face that was tried, (111), at chemical potentials midway between those of the film's equilibria with its two neighbouring solids. In rev-vdW-DF2's tests of this slab with Cl, CO and an adatom, a finer k-mesh than the energies' moved an energy of adsorption by up to 0.03 eV (1.8%), a wider cell (where the site was the same) by 0.02 eV (1.3%), and more held layers by 0.03 eV (1.8%), where the percentages are of those energies' mean size.", "method": "Plane-wave PAW DFT. rev-vdW-DF2 made the structures and vibrations, from starts that learned potentials proposed, and r²SCAN+rVV10, optB88-vdW and RPBE are single points on those structures. optB88-vdW is close kin to rev-vdW-DF2, so their agreement shows little, and RPBE has no dispersion, so it binds large fragments too weakly. A star marks what is adsorbed. Each fragment is alone in its cell on a clean face, where a film that grows is crowded and rough. Energies are electronic, with no zero-point energy unless they say so. The slab is Co30Si60, with its lowest 54 atoms held, in a cell of 1.21 nm² by 25 Å, with a dipole correction. Its k-mesh is 2×2 shifted for structures and 3×3 shifted for energies, which are extrapolated from a Gaussian smearing of 0.2 eV. Each energy had a search for lower electronic states. rev-vdW-DF2's also tested for a magnet, and the other methods have spin only where it found one. Free molecules and solids were relaxed in rev-vdW-DF2 too, in cells and meshes of their own, and each method has one cutoff for them and the slab. Atoms count as bonded within 1.22 times the sum of their covalent radii plus 0.1 Å, and hollows of different stacking aren't told apart. Wavenumbers are with the slab held still, so by the reduced mass the stretch of a bond to one of its atoms is too low, by up to about half where that atom is much the lighter.", "search": "The learned potential PET-MAD relaxed 40 starts, which were made by docking it at random sites. It then tried 16 changes to the lowest. Another learned potential relaxed 96 more starts. DFT relaxed 5 of the proposed structures.", "known_errors": ["Against 9 binding energies of H, O and small molecules on Ru, Rh and Ir, derived from measurements, the mean absolute error was 0.33 eV (29% of the mean size) in rev-vdW-DF2, 0.49 (43%) in r²SCAN+rVV10, 0.33 (29%) in optB88-vdW and 0.29 (25%) in RPBE. In rev-vdW-DF2, all of them were too strong. RPBE's error is mostly that of NH₃ and two alkanes, which it binds too weakly or not at all. In rev-vdW-DF2, 7 differences between them of over 0.2 eV (0.61 on average) were 25% off, and 100% had the right sign. So rev-vdW-DF2 missed our pass mark (0.2 eV and 25%, with differences under 50% off and 85% right in sign). Trends between faces are barely tested. No measured case had a halogen, a precursor or a large ligand, or was on Mo or a compound.", "A random 75 early fragments were searched again, about three times as hard and from another seed. In rev-vdW-DF2 that found a state over 0.1 eV lower (3% of a mean formation energy) in 6 of them, by at most 0.8 eV. The larger ones among them had had about 50 to 65 starts on PET-MAD, where later ones have 112."], "formation_energy_eV": {"reaction": "CH4(g) + NH3(g) → CNH* + 3 H2(g)", "rev-vdW-DF2": 2.0, "r²SCAN+rVV10": 2.26, "optB88-vdW": 1.91, "RPBE": 2.4, "range": "0.49 eV, 23% of their mean size (0.35 eV without RPBE)", "signs": "agree"}, "in_rev-vdW-DF2": {"bonded": "C to 1 Co", "bonds_to_the_slab_Å": {"C1–Co(s)": [1.78]}, "own_bonds_Å": {"C1–N2": 1.19, "N2–H3": 1.01}, "bader_charge_e": -0.14, "bader_charges_e": {"C1": 0.73, "N2": -1.35, "H3": 0.49}, "work_function_eV": {"clean": 5.09, "with_it": 4.52}, "d_band_centre_of_the_bonded_atoms_when_clean_eV": -1.17, "largest_move_of_a_slab_atom_Å": 0.16, "wavenumbers_cm-1": "50 66 216 342 392 400 467 1952 3628", "poses_and_their_eV_above_it_on_the_structures_mesh": [["C to 1 Co", 0.0], ["C to 1 Co and 2 Si; N to 1 Si", 0.16], ["C to 1 Co and 1 Si", 0.32]], "structure_Å": "C1 0.00 0.00 1.95; N2 -0.03 -0.01 3.14; H3 0.50 0.12 3.98; Co(s) -0.06 -0.01 0.16"}, "run_times": ["a search for a fragment's poses with the learned potential PET-MAD (93 atoms): 561 s on 16 vCPUs (Intel Xeon).", "relaxations with a learned potential, and not DFT (93 atoms): 8 s on one shared H100.", "rev-vdW-DF2 relaxation of a slab, 6 runs (90 to 93 atoms): 25 to 427 s each on 16 vCPUs (AMD EPYC, Intel Xeon).", "rev-vdW-DF2 single point on a slab, with a search for lower electronic states, 3 runs (90 to 93 atoms): 59 to 470 s each on 16 vCPUs (AMD EPYC, Intel Xeon).", "r²SCAN+rVV10 single point on a slab, with a search for lower electronic states, 2 runs (90 to 93 atoms): 132 to 486 s each on 16 vCPUs (AMD EPYC, Intel Xeon).", "optB88-vdW single point on a slab, with a search for lower electronic states, 2 runs (90 to 93 atoms): 74 to 154 s each on 16 vCPUs (AMD EPYC, Intel Xeon).", "RPBE single point on a slab, with a search for lower electronic states, 2 runs (90 to 93 atoms): 38 to 63 s each on 16 vCPUs (AMD EPYC, Intel Xeon).", "rev-vdW-DF2 force constants of an adsorbate by finite differences in the DFT code (93 atoms): 297 s on 16 vCPUs (AMD EPYC)."]}